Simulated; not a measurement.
{"material": "amorphous Ca₀.₉Sc₀.₁O₁.₀₅ on Si", "family": "amorphous insulators on silicon, germanium and other cubic channels", "design": {"channel": "Si", "host": "Ca", "guest": "Sc", "share": 0.1, "nitrogen": 0}, "what": "one cell of amorphous Ca₀.₉Sc₀.₁O₁.₀₅", "formula": "Ca50Sc6O59", "method": "Quenched from the melt with the learned potential PET-MAD, which also gave the vibrations, and relaxed with its cell in r²SCAN (our DFT code). The gap with vibrations is from one snapshot, so its difference from the gap at rest is noisy. A gap is at Γ. It passes over one filled level for every 20 anions, and up to as many empty ones that are spread over fewer than ten atoms. Our DFT code is version 0.2.0, and VASP is version 6.6.1, in our patched build r10. PET-MAD gives forces in two ways, as the gradient of its energy and by a quicker direct prediction, which needn't agree with it. This cell was quenched with the gradient, and the glasses in the method's own check against measurements with the direct forces. The optical permittivity is from r²SCAN in VASP.", "check_against_measurements": {"summary": "This method failed its check, against internal photoemission from one group on 12 channels and photoemission from seven groups on silicon. Between channels, a change in the insulator's conduction edge over the channel's valence edge was 0.68 eV off (root mean square), where 0.5 was allowed and predicting no change gives 0.70. A change of insulator was 0.69 eV off for electrons, against 0.64, and 0.87 for holes, against 0.92. Without silica, both were about twice as far off as predicting no change. Against internal photoemission, the conduction edges of insulators other than silica lay 0.5 eV too low on silicon, on average, and 0.5 eV too high on germanium. Barriers for holes were 0.7 eV too high on average, and Al₂O₃'s and HfO₂'s on silicon 0.9 to 2.3 eV too high. Nine of the alloy channels weren't compared, SiGe among them. The channel's gap, which the barrier for electrons subtracts, is unchecked, as are the density, the permittivity and the bonds.", "properties": {}}, "caveats": ["By our own rule, a cell is partly crystallised if its cations' strongest Bragg peak is over half a perfect crystal's. Glassy ones have 0.15 to 0.4 of it, and some lie between.", "The hybrid's gaps of these glasses can miss those of real films by about 2 eV either way. Silica's is 9.9 eV against a measured 8.9 (Afanas'ev and Stesmans, 2000)."], "quench_ps": 14.1, "partly_crystallised": false, "density_g_cm3": 2.994, "optical_permittivity_zz": 3.377, "gap_ev": {"r2scan": 3.464, "hse06": 4.379, "dielectric_dependent_pbe0": 5.502, "dielectric_dependent_pbe0_with_vibrations": 5.286}, "cations": {"Ca": {"anions_around": 5.22, "median_bond_angstrom": 2.344}, "Sc": {"anions_around": 4.667, "median_bond_angstrom": 2.026}}, "largest_force_left_ev_angstrom": 0.042, "structure_from_learned_potential": {"lattice_angstrom": [[12.15, 0.0, 0.0], [0.0, 12.15, 0.0], [0.0, 0.0, 12.15]], "sites_fractional": [["O", 0.3975, 0.285, 0.5755], ["Ca", 0.8375, 0.3191, 0.6207], ["O", 0.4188, 0.0836, 0.8999], ["O", 0.9385, 0.9844, 0.8085], ["Ca", 0.0792, 0.3914, 0.7536], ["O", 0.6226, 0.6716, 0.5272], ["Ca", 0.3796, 0.9545, 0.3473], ["Ca", 0.0931, 0.8662, 0.849], ["Ca", 0.5724, 0.4587, 0.903], ["Ca", 0.0464, 0.1903, 0.472], ["O", 0.2773, 0.2086, 0.0819], ["Ca", 0.7699, 0.6334, 0.2725], ["O", 0.08, 0.195, 0.244], ["Ca", 0.9188, 0.6248, 0.7585], ["O", 0.4458, 0.8901, 0.6596], ["Ca", 0.0414, 0.5987, 0.9924], ["Ca", 0.3071, 0.6509, 0.3558], ["Ca", 0.5226, 0.543, 0.1472], ["O", 0.3427, 0.6198, 0.1761], ["Ca", 0.5805, 0.2919, 0.6572], ["O", 0.3493, 0.2678, 0.3054], ["O", 0.7372, 0.6646, 0.7898], ["Ca", 0.2297, 0.0927, 0.9184], ["Sc", 0.3922, 0.1904, 0.4445], ["O", 0.7358, 0.8967, 0.982], ["Ca", 0.807, 0.1033, 0.4701], ["Sc", 0.9188, 0.1384, 0.234], ["O", 0.1209, 0.5715, 0.4077], ["Ca", 0.9494, 0.4653, 0.4385], ["O", 0.5954, 0.634, 0.9981], ["Sc", 0.814, 0.3459, 0.8813], ["Ca", 0.1182, 0.9494, 0.3532], ["O", 0.9388, 0.114, 0.6089], ["O", 0.9229, 0.7811, 0.6527], ["O", 0.1985, 0.2613, 0.8329], ["O", 0.73, 0.4168, 0.0142], ["O", 0.5043, 0.0758, 0.4207], ["Ca", 0.8154, 0.845, 0.8166], ["Ca", 0.3249, 0.7553, 0.0453], ["O", 0.7393, 0.8119, 0.222], ["Ca", 0.589, 0.9932, 0.5892], ["Ca", 0.5479, 0.5114, 0.4201], ["Ca", 0.1044, 0.9624, 0.1068], ["O", 0.5019, 0.911, 0.2153], ["Ca", 0.7963, 0.1009, 0.7418], ["Ca", 0.6192, 0.0451, 0.2742], ["Ca", 0.7038, 0.246, 0.0949], ["O", 0.7194, 0.9254, 0.4498], ["O", 0.3859, 0.798, 0.4306], ["Sc", 0.46, 0.2911, 0.1803], ["O", 0.8973, 0.7067, 0.4003], ["Ca", 0.7764, 0.7721, 0.5407], ["O", 0.1297, 0.309, 0.5882], ["O", 0.38, 0.5467, 0.4958], ["Ca", 0.7288, 0.3348, 0.3622], ["Ca", 0.6069, 0.8087, 0.0921], ["O", 0.9598, 0.7485, 0.9142], ["O", 0.9029, 0.51, 0.6126], ["O", 0.5372, 0.1535, 0.1338], ["O", 0.1915, 0.0252, 0.7314], ["Ca", 0.3924, 0.4582, 0.6708], ["Ca", 0.2671, 0.4872, 0.0784], ["O", 0.254, 0.0058, 0.2185], ["Ca", 0.8992, 0.4322, 0.1303], ["Ca", 0.7772, 0.5978, 0.967], ["O", 0.0615, 0.096, 0.976], ["O", 0.2597, 0.0892, 0.4564], ["O", 0.6799, 0.9537, 0.7484], ["Sc", 0.236, 0.1689, 0.234], ["Ca", 0.5832, 0.7942, 0.3575], ["O", 0.4383, 0.3967, 0.0507], ["Ca", 0.2567, 0.1971, 0.6636], ["O", 0.2102, 0.5196, 0.6965], ["Ca", 0.0244, 0.6504, 0.2622], ["Ca", 0.8751, 0.8194, 0.0847], ["O", 0.1164, 0.8603, 0.5053], ["Ca", 0.0393, 0.6994, 0.5276], ["Ca", 0.0404, 0.1371, 0.779], ["O", 0.7348, 0.1755, 0.9167], ["O", 0.2264, 0.7846, 0.7406], ["Ca", 0.409, 0.0139, 0.0811], ["O", 0.0879, 0.4533, 0.1025], ["Ca", 0.7099, 0.5406, 0.6425], ["Ca", 0.2167, 0.4537, 0.5127], ["O", 0.8402, 0.4665, 0.2964], ["Ca", 0.2689, 0.9083, 0.5928], ["O", 0.9158, 0.998, 0.1496], ["Ca", 0.8719, 0.8843, 0.3215], ["O", 0.23, 0.9076, 0.9782], ["O", 0.2291, 0.6231, 0.9492], ["O", 0.8928, 0.6286, 0.1191], ["O", 0.6571, 0.4058, 0.5265], ["Ca", 0.0808, 0.266, 0.0528], ["O", 0.6934, 0.1612, 0.6056], ["O", 0.586, 0.632, 0.2863], ["Ca", 0.0006, 0.9458, 0.6228], ["O", 0.4724, 0.8532, 0.9608], ["O", 0.0523, 0.8236, 0.2244], ["O", 0.7588, 0.164, 0.28], ["O", 0.8956, 0.2423, 0.0957], ["Ca", 0.3815, 0.2692, 0.9193], ["O", 0.471, 0.3591, 0.7949], ["O", 0.9603, 0.0422, 0.3774], ["Ca", 0.4523, 0.7165, 0.5851], ["O", 0.9287, 0.4868, 0.892], ["O", 0.9236, 0.2743, 0.7836], ["Ca", 0.6087, 0.0211, 0.9047], ["O", 0.7105, 0.3962, 0.7676], ["Sc", 0.2708, 0.6398, 0.7905], ["O", 0.4351, 0.6238, 0.7592], ["Ca", 0.5675, 0.7365, 0.8402], ["O", 0.5697, 0.3795, 0.2568], ["Ca", 0.3634, 0.9175, 0.8212], ["Ca", 0.8794, 0.0693, 0.9827], ["O", 0.8927, 0.2883, 0.4489]]}, "structure_after_r2scan": {"lattice_angstrom": [[12.074, 0.002, 0.22], [0.002, 12.112, -0.152], [0.22, -0.152, 12.21]], "sites_fractional": [["O", 0.3976, 0.2838, 0.5774], ["Ca", 0.8496, 0.3172, 0.6209], ["O", 0.4213, 0.0845, 0.8959], ["O", 0.9378, 0.9858, 0.8088], ["Ca", 0.0795, 0.3913, 0.7666], ["O", 0.6252, 0.6672, 0.5281], ["Ca", 0.3739, 0.9528, 0.348], ["Ca", 0.0931, 0.8711, 0.8507], ["Ca", 0.5719, 0.4585, 0.903], ["Ca", 0.0524, 0.1854, 0.4724], ["O", 0.2857, 0.1984, 0.0889], ["Ca", 0.7691, 0.6345, 0.2735], ["O", 0.0816, 0.1943, 0.2414], ["Ca", 0.9235, 0.6247, 0.7535], ["O", 0.4465, 0.8893, 0.6579], ["Ca", 0.0411, 0.6022, 0.9895], ["Ca", 0.308, 0.6483, 0.3595], ["Ca", 0.5246, 0.5419, 0.1478], ["O", 0.3429, 0.6242, 0.1776], ["Ca", 0.5814, 0.2923, 0.6554], ["O", 0.3519, 0.2737, 0.3045], ["O", 0.7395, 0.6618, 0.7895], ["Ca", 0.2316, 0.0925, 0.9184], ["Sc", 0.3906, 0.1964, 0.4404], ["O", 0.7372, 0.9013, 0.9835], ["Ca", 0.8072, 0.1022, 0.4711], ["Sc", 0.918, 0.1399, 0.2379], ["O", 0.121, 0.569, 0.4056], ["Ca", 0.9529, 0.4602, 0.4298], ["O", 0.5946, 0.6345, 0.9982], ["Sc", 0.8104, 0.3433, 0.8791], ["Ca", 0.116, 0.9398, 0.349], ["O", 0.9391, 0.1125, 0.6077], ["O", 0.921, 0.7817, 0.6511], ["O", 0.1992, 0.2626, 0.8413], ["O", 0.7294, 0.4195, 0.0133], ["O", 0.4973, 0.0748, 0.421], ["Ca", 0.8159, 0.8448, 0.8162], ["Ca", 0.3216, 0.7627, 0.0534], ["O", 0.7344, 0.8114, 0.2207], ["Ca", 0.5874, 0.9949, 0.5912], ["Ca", 0.5482, 0.5113, 0.422], ["Ca", 0.1038, 0.9664, 0.1076], ["O", 0.4978, 0.9103, 0.2154], ["Ca", 0.7964, 0.1001, 0.7418], ["Ca", 0.6154, 0.0459, 0.272], ["Ca", 0.7022, 0.2531, 0.1013], ["O", 0.715, 0.9248, 0.4506], ["O", 0.3851, 0.7981, 0.4354], ["Sc", 0.4578, 0.2884, 0.1747], ["O", 0.8954, 0.7128, 0.3955], ["Ca", 0.7722, 0.7768, 0.5434], ["O", 0.1283, 0.3062, 0.5961], ["O", 0.3778, 0.5462, 0.4997], ["Ca", 0.731, 0.3339, 0.3624], ["Ca", 0.6056, 0.8113, 0.0903], ["O", 0.9593, 0.7491, 0.9112], ["O", 0.9051, 0.5107, 0.6044], ["O", 0.5397, 0.1492, 0.1303], ["O", 0.1924, 0.0262, 0.7282], ["Ca", 0.3928, 0.4581, 0.6711], ["Ca", 0.2678, 0.4941, 0.0774], ["O", 0.2532, 0.9985, 0.2166], ["Ca", 0.897, 0.4349, 0.1242], ["Ca", 0.779, 0.5982, 0.9642], ["O", 0.0607, 0.0954, 0.9755], ["O", 0.2498, 0.1051, 0.428], ["O", 0.6802, 0.9507, 0.7476], ["Sc", 0.2373, 0.163, 0.2465], ["Ca", 0.5801, 0.7967, 0.3561], ["O", 0.4381, 0.3975, 0.0502], ["Ca", 0.258, 0.2008, 0.6699], ["O", 0.2089, 0.5191, 0.705], ["Ca", 0.0257, 0.6459, 0.2559], ["Ca", 0.8747, 0.82, 0.0835], ["O", 0.1204, 0.8579, 0.5024], ["Ca", 0.0314, 0.6997, 0.5182], ["Ca", 0.0414, 0.1368, 0.7832], ["O", 0.7375, 0.1798, 0.9185], ["O", 0.2266, 0.7845, 0.742], ["Ca", 0.4054, 0.0169, 0.0814], ["O", 0.0869, 0.4581, 0.1016], ["Ca", 0.7133, 0.5387, 0.6395], ["Ca", 0.2102, 0.4575, 0.5216], ["O", 0.8414, 0.4677, 0.2948], ["Ca", 0.2703, 0.8959, 0.5968], ["O", 0.9135, 0.9982, 0.1502], ["Ca", 0.8664, 0.8859, 0.3185], ["O", 0.2307, 0.9105, 0.9754], ["O", 0.2306, 0.6293, 0.9544], ["O", 0.8908, 0.629, 0.1167], ["O", 0.6533, 0.4042, 0.5248], ["Ca", 0.0866, 0.2639, 0.063], ["O", 0.693, 0.1582, 0.6095], ["O", 0.5827, 0.6291, 0.2896], ["Ca", 0.0041, 0.9453, 0.6252], ["O", 0.4742, 0.8565, 0.962], ["O", 0.0522, 0.819, 0.2145], ["O", 0.7566, 0.1607, 0.2868], ["O", 0.8954, 0.2436, 0.103], ["Ca", 0.3819, 0.269, 0.9205], ["O", 0.4685, 0.3615, 0.7953], ["O", 0.9621, 0.0395, 0.3745], ["Ca", 0.4537, 0.7143, 0.5865], ["O", 0.9322, 0.4878, 0.8878], ["O", 0.9257, 0.2738, 0.7824], ["Ca", 0.6083, 0.023, 0.9079], ["O", 0.7124, 0.3936, 0.7645], ["Sc", 0.2707, 0.6419, 0.7951], ["O", 0.4351, 0.6266, 0.7591], ["Ca", 0.5688, 0.733, 0.8422], ["O", 0.5778, 0.371, 0.2456], ["Ca", 0.3683, 0.9157, 0.823], ["Ca", 0.8768, 0.07, 0.9869], ["O", 0.8966, 0.2836, 0.4435]]}, "run_times": ["r²SCAN and HSE06 on the channel's crystal in our DFT code (8 atoms): 26 s on 16 vCPUs (Intel Xeon).", "melt and quench of the insulator on the channel with PET-MAD, 10 runs (227 atoms): 669 to 2,847 s each on 16 vCPUs (AMD EPYC, Intel Xeon).", "r²SCAN relaxation of the stack in our DFT code, 10 runs (227 atoms): 162 to 442 s each on 16 vCPUs (AMD EPYC, Intel Xeon).", "melt, quench and vibrations of the glass with PET-MAD, on its energy's gradient, 6 runs (115 atoms): 4,518 to 4,684 s each on 4 vCPUs (AMD EPYC).", "r²SCAN relaxation of the glass in our DFT code, 6 runs (115 atoms): 84 to 730 s each on 16 vCPUs (AMD EPYC, Intel Xeon).", "levels of the glass in our DFT code, once with HSE06 and twice with dielectric-dependent PBE0, 6 runs (115 atoms): 312 to 742 s each on 16 vCPUs (AMD EPYC, Intel Xeon)."]}